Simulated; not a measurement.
{"formula": "MoNi9Sn2", "space_group": "P4/mmm", "property": "plasma frequency and Fermi velocity", "method": {"name": "r²SCAN", "program": "The DFT code and BoltzTraP2 26.3.1", "known_error": "In our tests on 28 metals, its plasma frequencies missed the measured ones by 13% in the median and were mostly too high, most of all in the magnets Fe and FeSn, at 1.7 and 2.6 times the measured."}, "notes": ["BoltzTraP2 interpolated the bands from 5967 irreducible k-points. The sums over the Fermi surface are at 300 K, without spin–orbit coupling. The plasma frequency is Drude's, unscreened. All electrons are taken to have one mean free path λ, which isn't calculated. Correlations that make electrons heavier are left out.", "These are the figures of the magnetic order that is given, and can change much with that order."], "caution": "The crystal's structure or ground state is in some doubt; see the notes after the results.", "values": {"plasma_frequency_eV": 2.49, "rms_fermi_velocity_1e5_m_per_s": 1.88, "resistivity_times_mean_free_path_1e-16_ohm_m2": 16.3, "lowest_plasma_frequency_eV": 2.19, "highest_plasma_frequency_eV": 2.62, "resistivity_times_mean_free_path_along_best_axis_1e-16_ohm_m2": 14.6, "resistivity_times_mean_free_path_along_worst_axis_1e-16_ohm_m2": 21.3, "spin_polarisation_of_current_percent": 31}, "structure": {"cell": {"a": 3.66, "c": 10.964}, "sites": [["Mo", "1a", 0, 0, 0], ["Ni", "1c", 0.5, 0.5, 0], ["Ni", "2e", 0, 0.5, 0.5], ["Ni", "2h", 0.5, 0.5, 0.328], ["Ni", "4i", 0, 0.5, 0.1564], ["Sn", "2g", 0, 0, 0.3321]], "relaxed_in": "r²SCAN", "starting_structure": "a calculated one from the Alexandria database"}, "ground_state": {"method": "r²SCAN", "program": "dft", "energy_above_hull_meV_per_atom": 34, "magnetic_order": "ferromagnetic", "kind_of_order_is_decided_in_this_method": false}, "notes_on_the_results": {"notes": ["The plasma frequency is 2.62 eV in the ab plane and 2.19 along c, with a root mean square of 2.49.", "The resistivity times λ is 14.6 × 10⁻¹⁶ Ω m² in the ab plane and 21.3 along c, with a harmonic mean of 16.3.", "The mean plasma frequency is 2.01 eV for the majority spin and 1.46 eV for the minority spin, which add in squares. In these sums the two spins have 0.57 and 0.25 states per eV and atom, with root-mean-square velocities of 1.83 and 1.99 × 10⁵ m/s. With one relaxation time, the current's spin polarisation is 31%, in favour of the majority spin.", "The remaining notes are on the crystal's structure and ground state.", "The magnetic order is undecided, since the lowest states are too close to rank with confidence. DFT often gives a metal weak moments that the real one lacks, so this one's may not be real."]}, "run_times": {"this_property": ["r²SCAN single point with band energies, 33 runs (12 atoms, 784 k-points, spin-polarised): from 20 s (bands at 60 k-points) to 53 s (bands at 320 k-points) on 16 vCPUs (AMD EPYC), summing to 19 min.", "BoltzTraP2, band interpolation and Boltzmann transport, 5 runs (12 atoms): from 7 s (22 bands, 140 irreducible k-points) to 45 s (23 bands, 2,223 irreducible k-points) on 4 vCPUs (AMD EPYC), summing to 84 s.", "BoltzTraP2, band interpolation and Boltzmann transport (12 atoms, 23 bands, 5,967 irreducible k-points): 3.1 min on 32 vCPUs (AMD EPYC).", "Together these used 6.7 vCPU-hours."]}}